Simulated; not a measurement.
{"formula": "Y2Zr2O7", "space_group": "C2/m", "property": "lattice thermal conductivity", "of": {"temperature_K": 600}, "method": {"name": "the phonons' Boltzmann equation with three-phonon, four-phonon and isotope scattering, and wave-like tunnelling between branches, on forces from r²SCAN", "program": "The DFT code, phono3py 4.13 and FourPhonon 1.3, with our own scripts for the force constants", "known_error": "In our tests near 300 K, some in PBEsol, crystals that were too anharmonic for this method or had imaginary modes came out at 0.3 to 4 times the measured value."}, "notes": ["The crystal is taken as perfectly ordered, and any mixing of its elements on one kind of site, as in a solid solution, would usually lower the conductivity, and greatly if their masses differ widely.", "An element's sites are numbered in the order in which the structure lists them.", "Wavevectors q are in the reciprocal axes of the conventional cell.", "The remaining notes are on the crystal's structure and ground state.", "The gap in r²SCAN is typically 20 to 30% too narrow, by our tests."], "caution": "Some of these results are doubtful; see the notes after them.", "values": {"conductivity_W_per_m_K": null}, "structure": {"cell": {"a": 6.941, "b": 9.44, "c": 5.564, "beta": 99.84}, "sites": [["Y", "4g", 0, 0.3087, 0], ["Zr", "4i", 0.2569, 0, 0.4007], ["O", "2c", 0, 0, 0.5], ["O", "4i", 0.442, 0, 0.7315], ["O", "8j", 0.2328, 0.1742, 0.2009]], "relaxed_in": "r²SCAN", "starting_structure": "a calculated one from the Materials Project"}, "ground_state": {"method": "r²SCAN", "program": "dft", "energy_above_hull_meV_per_atom": 127, "magnetic_order": "none"}, "notes_on_the_results": {"notes": ["The conductivity isn't settled, since at 600 K the calculated widths of its phonons are on average 9.5% of their frequencies, and we trust this perturbation theory only up to 8%. Without four-phonon scattering, whose calculated rates are unsure once they are so high, the mean width would be 6.1%. The fitted force constants give no imaginary phonon.", "The solution itself came to 2.35 W/(m K), as a mean over directions. That and the figures below may be far off, and count as no values. In our tests, crystals that were too anharmonic mostly came out at 0.4 to 0.9 times their measured conductivities, but CuI at 4 times. The force constants were fitted to the forces in 128 randomly displaced supercells, with Born charges found by perturbation theory with r²SCAN.", "By direction, the solution came to 2.69 W/(m K) along a, 2.20 along b and 2.17 along c.", "The heat capacity is 2.36 MJ/(m³ K). In displacements as large as classical thermal motion's, the cubic forces are 21% of the harmonic ones. The strongest bonds set that figure, which says little of a loosely held atom. Over all the modes, most of which carry little heat, the phonons' widths are on average 9.5% of their frequencies, and would be 6.1% without four-phonon scattering. Four-phonon collisions make 27% of the scattering of those that carry the heat.", "Half of the heat is carried by phonons below 54 cm⁻¹, and nine tenths below 393, in a spectrum that reaches 905 and whose widest gap runs from 765 to 832. Half is carried by free paths of over 11 nm, in modes that hold 0.94% of the heat capacity. Half is carried by phonons that are faster than 3.3 km/s, and half by those that live longer than 3.0 ps. These medians follow whichever modes still carry the heat, so more scattering can raise them.", "By frequency, in steps of 100 cm⁻¹ from zero, the shares of the heat are 72, 9, 6, 3, 3 and 3%, with 5% above 600. By branch, counted from the lowest at each wavevector, the first 6 carry 29, 29, 12, 3, 1 and 1%, and the other 27 together 24%.", "These are the 8 modes with the largest shares of the heat on this mesh of 990 wavevectors, each with its number of equivalent wavevectors, its frequency, speed and lifetime, and their joint share: branch 2 at q = (0, 1/5, 0), ×2, 24 cm⁻¹, 3.3 km/s, 42 ps, 3.0%; branch 2 at q = (0, 1/5, 1/11), ×4, 27 cm⁻¹, 4.5 km/s, 12 ps, 2.3%; branch 1 at q = (0, 1/5, 1/11), ×4, 22 cm⁻¹, 3.7 km/s, 17 ps, 2.1%; branch 2 at q = (1/9, 0, −1/11), ×2, 24 cm⁻¹, 3.6 km/s, 31 ps, 1.7%; branch 2 at q = (0, 0, 1/11), ×2, 18 cm⁻¹, 3.6 km/s, 28 ps, 1.6%; branch 2 at q = (1/9, 0, 0), ×2, 18 cm⁻¹, 3.6 km/s, 27 ps, 1.6%; branch 3 at q = (1/9, 1/5, 0), ×4, 56 cm⁻¹, 6.4 km/s, 3.9 ps, 1.5%; branch 1 at q = (0, 0, 1/11), ×2, 9 cm⁻¹, 3.6 km/s, 25 ps, 1.5%. The modes nearest Γ also stand for the longer waves that the mesh misses, so their shares, and those of the lowest frequencies, depend on the mesh. The four-phonon rates are sampled at random, so the lifetime and share of a mode that is scattered mostly that way can be far off.", "It would be 41% higher without four-phonon scattering, the same with one isotope of each element, and 1% lower by relaxation times, which treat every collision as resisting the flow. Tunnelling between modes gives 28% of it, or 0.65 W/(m K), which is left out of the shares of the heat above. Our own correction for the longest sound waves, which phono3py's mesh samples poorly, gives 9% of the conductivity. In grains of 100 nm, whose walls scatter every phonon, it is 2.05 W/(m K), or 87% as much. That includes 0.66 W/(m K) of tunnelling, which was calculated again with the walls' scattering added to the modes' widths. Of the heat in those grains, tunnelling aside, half is carried below 61 cm⁻¹ and nine tenths below 455, and the lowest three branches carry 64%. With tunnelling, the conductivity within such a grain is 2.36 W/(m K) along a, 1.92 along b and 1.89 along c. Tunnelling isn't calculated again for the mean values without four-phonon scattering and with one isotope of each element, but is held at 0.65 W/(m K).", "By the fitted force constants, the lowest optical mode at Γ is 71 cm⁻¹, with 56% of its kinetic energy on O (55% on O3) and 42% on Zr; and the lowest mode of the waves that double the cell, at q = (1/2, 1/2, 0), is 38 cm⁻¹, with 42% of its kinetic energy on Zr, 40% on Y and 18% on O (11% on O3). Under 40 cm⁻¹ the fit can be off by tens of cm⁻¹, and can hide a weak instability. A mode can be low because its atoms are heavy, so these shares needn't show which atom is held most loosely.", "At 600 K its phonons are strongly damped. Heat then also shifts their frequencies, which is left out, and can change the value by a third or more.", "A separate calculation of its harmonic spectrum, by frozen waves, found no imaginary mode at its own wavevectors.", "The remaining notes are on the crystal's structure and ground state.", "Another structure of this formula, one from the Materials Project in space group Fd-3m, lies 73 meV per atom below the crystal."]}, "run_times": {"this_property": ["Drawing of randomly displaced supercells: 2 s on 4 vCPUs (AMD EPYC).", "r²SCAN single point, 88 runs: from 11 s (33 atoms, 6 k-points) to 24 s (44 atoms, 2×2×2 k-mesh) on 4 vCPUs, summing to 25 min.", "r²SCAN single point, 44 runs: from 7 s (55 atoms, 6 k-points) to 15 s (55 atoms, 12 k-points) on 16 vCPUs (AMD EPYC), summing to 6.9 min.", "r²SCAN DFPT permittivity and Born charges with their ground state (11 atoms, 60 k-points, further k-points of its own for the field's response): 13 s on 16 vCPUs (AMD EPYC).", "phono3py and FourPhonon, phonon Boltzmann transport with three-phonon scattering and randomly sampled four-phonon processes, after a fit of force constants to given forces (11 atoms, 990 three-phonon q-points): 8.3 min on 16 vCPUs (AMD EPYC).", "Together these used 5.8 vCPU-hours."]}}